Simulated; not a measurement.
{"formula": "TmCd2", "space_group": "P6/mmm", "property": "optical response and colour of a metal", "method": {"name": "r²SCAN", "program": "our DFT code", "known_error": "In our tests on 21 metals, its reflectance near 633 nm missed the measured one by 4 percentage points in the median, but by 19 to 28 in copper, TiN and AuAl₂, and in an earlier test by 38 in VN."}, "notes": ["The spectrum is that of independent particles, without local fields or spin–orbit coupling. The free electrons' damping isn't calculated, but taken as 0.1 eV. The transitions between bands are smeared by 0.1 eV, and their lifetimes, which would smooth peaks and dips, are left out.", "A reflectance is a flat surface's at normal incidence, and the colour is that of its mirror reflection in daylight. They and ε are means over polarisations. The film is free-standing and has that mean ε, and the sunlight is AM1.5G. The sphere is far smaller than the wavelength, and a value for a range is a mean over photon energy. The dip is the lowest clear local minimum from 390 to 750 nm, and its place is only rough.", "The 4f electrons of Tm are held in the core, so every transition from or to them is missing.", "The lowest plasmon is taken as the first energy at which ε₁ rises through zero with an ε₂ under 2, or under 5 if that zero is sharp. The strongest peak of energy loss can lie far higher.", "The remaining notes are on the crystal's structure and ground state.", "Tm is calculated as trivalent, with its 4f electrons held in the core, so their moment and levels are left out. Its PAW file is pslibrary's, regenerated with an added f projector that was set by agreement with VASP."], "values": {"unscreened_plasma_energy_of_free_electrons_eV": 5.8, "least_unscreened_plasma_energy_over_polarisations_eV": 5.12, "polarisation_of_plasmon_and_onset": "along c", "lowest_plasmon_eV": 7.64, "interband_onset_eV": null, "reflectance_percent": {"450 nm": 43, "550 nm": 50, "633 nm": 60, "650 nm": 61}, "permittivity_at_633_nm": {"ε1": -8.1, "ε2": 12}, "dip_in_reflectance": {"wavelength_nm": 490, "reflectance_percent": 41}, "interband_ε2": {"0.5 eV": 18, "0.75 eV": 13, "1 eV": 17, "1.25 eV": 21, "1.5 eV": 20, "2 eV": 11, "3 eV": 12, "5 eV": 6.1}, "plasmonic_quality_−ε1/ε2_at_633_nm": 0.65, "colour_CIELAB": {"L*": 76, "a*": 8, "b*": 8, "C*": 11}, "sunlight_absorbed_by_an_opaque_piece_percent": 39, "daylight_through_a_10_nm_film_percent": 43, "width_of_hyperbolic_range_eV": 0.0, "absorption_of_a_small_sphere_in_water_um2_per_um3": {"400 to 700 nm": 22, "700 to 1350 nm": 6.3}, "mean_interband_ε2_from_800_to_2500_nm": 17}, "structure": {"cell": {"a": 4.872, "c": 3.408}, "sites": [["Tm", "1a", 0, 0, 0], ["Cd", "2d", "1/3", "2/3", 0.5]], "relaxed_in": "r²SCAN", "starting_structure": "a measured one from the Crystallography Open Database"}, "ground_state": {"method": "r²SCAN", "program": "our DFT code", "energy_above_hull_meV_per_atom": 0, "magnetic_order_without_4f_moments": "none"}, "notes_on_the_results": {"notes": ["The free electrons' plasma energy is 5.80 eV (5.1 across c and 7.0 along c). The plasmon is given for light polarised along c, where the crystal conducts best. With the transitions between bands, the lowest plasmon lies at 7.64 eV, where that polarisation's ε₁ rises through zero and ε₂, with the free electrons' part, is 1.8. By axis, the lowest plasmons are: none under 8 eV (a zero at 2.28 eV is too damped) across c and 7.64 eV along c.", "Up to 8 eV, the mean ε₂ of the transitions between bands has local peaks of 21 at 1.4 eV and 12 at 3.0 eV. For light polarised along c, the ε₂ of the transitions between bands is already over 1 at 0.3 eV, the lowest energy that is looked at, so no onset is given. A clear window, in which it stays under 1 just above the plasmon, is looked for only where the plasmon lies under 5 eV.", "At 633 nm, by axis, ε is −4.5 + 10i across c and −15 + 17i along c. Depending on the polarisation, it reflects 54% across c and 72% along c, a contrast of 18 points.", "The absorption of a small sphere of it in water has no strong, clear peak between 0.5 and 5 eV, but rises to 79 μm² per μm³ by 5 eV. The sphere's plasmon needs ε₁ near −3.5 and a small ε₂.", "From 2.29 eV to 3.37 eV, ε₁ is negative for one polarisation and positive for another, and that is the widest of several such stretches. But to count as hyperbolic it has to be larger in size than ε₂ in both, and no such range is 0.05 eV wide. Within that stretch it comes nearest at 2.64 eV, where ε is 5.3 + 9.7i across c and −4.6 + 7.4i along c.", "The remaining notes are on the crystal's structure and ground state.", "The crystal's relaxation began in space group P-3m1 with 3 atoms in the primitive cell, and ended within 0.03 Å of the higher symmetry of space group P6/mmm."]}, "run_times": {"this_property": ["Our DFT code, r²SCAN single point with independent-particle optics (3 atoms, 975 k-points, 26 empty bands): 8.1 min on 4 vCPUs (AMD EPYC)."]}}